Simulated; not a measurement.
{"formula": "Ag2SbTe", "space_group": "Amm2", "property": "Mössbauer parameters", "of": {"nucleus": "121Sb"}, "method": {"name": "r²SCAN", "program": "dft", "known_error": "In our tests its isomer shifts missed 16 measured ones by 0.5 mm/s on average, and its quadrupole couplings missed 83 measured ones of various elements, three of them Sb's, by 10% in the median."}, "notes": ["The parameters are for atoms at rest. Velocities are for the γ ray of 37.13 keV. The coupling is eQVzz, for the ground level's tabulated quadrupole moment Q of −543 mb (Stone, IAEA, INDC(NDS)-0833, 2021).", "The isomer shift is against InSb, from the density at the nucleus by a straight line that is fitted to the measured shifts of 16 sites. In our tests that line put InSb itself at +0.47 mm/s, and not at zero. How well it ranks similar crystals hasn't been tested.", "Spin–orbit coupling is left out, which can move the gradients at and beside Sb and Te. In our tests it moved some heavy elements' by next to nothing, and Bi's in Bi₂Se₃ by over half."], "caution": "Some of these results are doubtful; see the notes after them.", "values": {"sites": {"Sb": {"isomer_shift_mm_per_s": -3.12, "quadrupole_coupling_mm_per_s": -3.6, "Vzz_1e21_V_per_m2": 8.2, "asymmetry": 0.49, "Vzz_axis": "along b (towards a neighbouring Sb)"}}}, "structure": {"cell": {"a": 4.271, "b": 3.066, "c": 14.644}, "sites": [["Ag", "2a", 0, 0, 0], ["Ag", "2b", 0.5, 0, 0.4013], ["Sb", "2a", 0, 0, 0.8018], ["Te", "2b", 0.5, 0, 0.6109]], "relaxed_in": "r²SCAN", "starting_structure": "a calculated one from the Alexandria database"}, "ground_state": {"method": "r²SCAN", "program": "dft", "energy_above_hull_meV_per_atom": 139, "magnetic_order": "none"}, "notes_on_the_results": {"notes": ["At Sb, a coarser mesh of k-points changes the quadrupole coupling by 0.33 mm/s.", "By Löwdin's projections, Sb's valence shell holds 1.85 s and 3.44 p electrons, of which the p orbital along the axis of Vzz holds 1.01 electrons, and the two across it 1.21 each on average. These counts move charge from anions to cations, so they compare only between sites with like neighbours, and to about 0.03 electron. In our tests an imbalance of under 0.2 electron followed the gradient poorly. In a few test crystals an s electron was worth about −19 mm/s of shift, and a p electron +1."]}, "run_times": {"this_property": ["r²SCAN single point with electric field gradients, 2 runs (4 atoms): 19 s (4,160 k-points) and 44 s (10,530 k-points) on 16 vCPUs (AMD EPYC).", "r²SCAN single point (4 atoms, 2,250 k-points): 49 s on 4 vCPUs (AMD EPYC).", "Together these used 20 vCPU-minutes."]}}